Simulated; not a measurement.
{"formula": "LiTlCuF6", "space_group": "P-31c", "property": "effective masses", "method": {"name": "r²SCAN without spin–orbit coupling or phonons, as the bare bands' conductivity masses, averaged over each edge's carriers at 300 K", "program": "The DFT code and BoltzTraP2 26.3.1"}, "notes": ["A carrier's mass is the harmonic mean over directions.", "The distance to the next band is the least at one k-point, among the states within 0.1 eV of the edge.", "The masses are averaged over magnetic domains.", "The moments are held in their order, which a real crystal may have lost at 300 K. Another order, even of nearly the same energy, can halve or double a heavy mass.", "Values are capped at 50 mₑ. A heavier mass is only rough, and the interpolation's noise can make it far too light.", "Coordinates of k are in the reciprocal axes of the conventional cell.", "The remaining notes are on the crystal's structure and ground state.", "r²SCAN can choose the wrong magnetic order, or give one to a crystal that really has none."], "caution": "Some of these results are doubtful; see the notes after them.", "structure": {"cell": {"a": 5.125, "c": 9.534}, "sites": [["Li", "2c", "1/3", "2/3", 0.25], ["Tl", "2b", 0, 0, 0], ["Cu", "2d", "2/3", "1/3", 0.25], ["F", "12i", 0, 0.3471, 0.6344]], "relaxed_in": "r²SCAN", "starting_structure": "a calculated one from the Alexandria database"}, "values": {"electron_mass_mₑ": 8.3, "electron_masses_by_direction_mₑ": {"in the ab plane": 6.6, "along c": 16}, "electron_density_of_states_mass_mₑ": 10, "effective_density_of_conduction_states_at_300_K_per_cm3": 8.3e+20, "conduction_bottom_at": "near k = (0.2, 0.19, 0.22)", "distance_to_the_next_conduction_band_of_its_spin_eV": 0.25, "hole_mass_mₑ": 11, "hole_masses_by_direction_mₑ": {"in the ab plane": 7.4, "along c": "over 50"}, "hole_density_of_states_mass_mₑ": 9.6, "effective_density_of_valence_states_at_300_K_per_cm3": 7.5e+20, "valence_top_at": "Γ", "distance_to_the_next_valence_band_of_its_spin_eV": 0.7}, "ground_state": {"method": "r²SCAN", "program": "dft", "energy_above_hull_meV_per_atom": 22, "magnetic_order": "antiferromagnetic"}, "notes_on_the_results": {"notes": ["Holes, whose edge lies at Γ: 7.41 mₑ in the ab plane and 75 along c, with a harmonic mean of 10.6. Their density-of-states mass, with all bands and valleys, is 9.61 mₑ. At the edge's own wavevector, the next band of its spin lies 0.75 eV lower. Among the states within 0.1 eV of the edge, that vertical distance falls to about 0.70 eV.", "HSE06 puts the conduction bottom at Γ, so the electrons' masses may differ from these.", "The gap of these bands, 1.00 eV, is well under HSE06's, 3.24, but HSE06 can overstate the gaps of such compounds, so either may be the nearer.", "The remaining notes are on the crystal's structure and ground state.", "A distortion to a lower symmetry strains the crystal by up to 2.8% and shifts atoms by up to 0.07 Å, which is averaged out in the structure that is given.", "Without a U, the gap in r²SCAN of a compound with moments on an open d shell can be several times too narrow."], "on_the_method": {"known_error": "We have no test on magnets or on bands as narrow as its electrons' and holes', whose masses depend strongly on the functional, and whose real carriers often hop as small polarons."}}, "run_times": {"this_property": ["r²SCAN single point with band energies, 6 runs (18 atoms, 160 k-points, spin-polarised): from 11 s (bands at 1 k-point) to 2.6 min (bands at 320 k-points) on 16 vCPUs, summing to 5.7 min.", "BoltzTraP2, band interpolation and Boltzmann transport (18 atoms, 6 bands, 355 irreducible k-points): 4 s on 4 vCPUs (AMD EPYC).", "Together these used 92 vCPU-minutes."]}}